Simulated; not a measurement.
{"material": "amorphous SiO₂/largely crystalline HfO₂ with an oxide layer of 75% Sn and 25% Sr", "family": "dipole layers between amorphous silica and largely crystalline hafnia", "design": {"dopant": "Sr", "codopant": "Sn", "share": 75}, "added_cations_1e14_per_cm2": {"Sn": 5.44, "Sr": 1.81}, "method": "Learned potentials made this structure. NEP89 quenched the two films, and PET-MAD relaxed them, and then, with every mass set to 25 u, melted the middle of the stack at 5000 K, held it at 3200 K for 4.5 ps, cooled it to 1400 K in 9 ps and then to 100 K, and relaxed it. r²SCAN at 500 eV (PAW, Γ point, dipole correction) then relaxed it for up to 12 steps, towards 0.12 eV/Å. Atoms tagged 0 stayed where the potentials put them, and those tagged 2 moved as one body. The undoped stacks' and crystalline oxides' values were calculated beforehand in the DFT code, with the same PAW files. A threshold shift is the vacuum step of a blank, which is the same stack with a layer of HfO₂, less this stack's.", "check_against_measurements": "This method missed its check: for six elements, differences between mean shifts were 0.32 V off, where 0.25 was allowed and predicting no change gives 0.44. That supports a large change's direction, and not its size. The other quantities are unchecked. No measured shift was compared for Sn. Measured with Sr alone, in other stacks: the most negative of five caps of unknown dose (Kirsch et al., Applied Physics Letters, 2008), whose shifts were 0.25 to 0.6 V in size (Sivasubramani et al., VLSI Symposium 2007).", "limits": "There is no silicon channel, gate metal or fixed charge, and the layer was put at the interface by hand. The potentials have no explicit long-range electrostatics. PET-MAD's energies favour large dipoles more than r²SCAN's do, so it probably exaggerates differences between layers. The slab's free faces can set its gap. The melt's height is fixed by an assumed volume for each oxide, which the added thickness mostly repeats.", "note": "This is one small glass. Its step scatters from glass to glass by 0.6 to 1.2 V, depending on the layer, so only the mean of many is a prediction. A state's shares are as the DFT code divides it among the atoms, and another division would give other shares.", "zero_of_the_shifts": "The blank only adds HfO₂ to HfO₂, which should shift nothing, yet its vacuum step lies 0.26 ± 0.05 V from that of the stack with no layer, for an unknown cause. So the zero of these shifts is unsure by about that much, and those from the blank were mostly more negative than the measured ones.", "threshold_shift_of_all_cells_V": {"mean": -0.288, "standard_error": 0.073, "cells": 123, "mean_from_the_stack_with_no_layer": -0.022}, "r2SCAN": {"vacuum_step_hafnia_less_silica_eV": -1.951, "slab_gap_eV": 2.567, "highest_filled_state_shares": {"O": 0.93, "Si": 0.04, "Hf": 0.0, "Sn": 0.0, "Sr": 0.03}, "lowest_empty_state_shares": {"O": 0.59, "Si": 0.02, "Hf": 0.07, "Sn": 0.31, "Sr": 0.0}, "threshold_shift_V": 0.333, "largest_force_left_eV_per_angstrom": 1.199, "dopants": {"Sn": {"effective_coordination_number": 4.88, "oxygen_bond_angstrom": 2.016, "share_of_its_oxygens_on_Si": 0.38, "share_of_its_oxygens_on_Hf": 0.67}, "Sr": {"effective_coordination_number": 5.26, "oxygen_bond_angstrom": 2.527, "share_of_its_oxygens_on_Si": 0.27, "share_of_its_oxygens_on_Hf": 0.73}}, "Si_O_Si_bridges": 41, "oxygens_on_one_Si": 14, "O_O_bonds": 0}, "structure_from_the_learned_potentials": {"cell_angstrom": [10.5, 10.5, 29.0], "elements": "O O O O Si O Si O O O O O Si O O Si Si Si O Si Si O O O Si O Si O O Si O O O Si O O O O O Si Si O O Si O O O O O Si Si O O O O O O Si Si O Si O O O Si Si O O Si O O Si O O Hf Hf O O O O O O O O O Hf Hf O Hf O Hf Hf Hf Hf O O Hf O Hf O O O O O O O O Hf Hf O Hf Hf Hf O O O Hf O O O O O O Hf O Hf O O O O O O Hf Hf O O O Hf O O O O Hf Hf O O Sn O O Sn O O Sn O Sn O O O Sn O O Sr O Sr Sn O", "tags": "1011000011011110101110010000111011011111000100010111010000001110010100101121121211222112121112222122121112122222112222212112111112122121111222121111111111111111111111", "positions_angstrom": [[4.254, 0.869, 10.007], [8.443, 6.073, 7.711], [5.159, 4.278, 10.85], [5.42, 9.953, 11.772], [9.724, 2.888, 8.193], [2.887, 0.908, 7.897], [4.263, 3.494, 6.865], [10.034, 6.24, 5.701], [0.967, 8.986, 9.939], [0.426, 0.378, 11.566], [4.219, 4.968, 6.198], [9.143, 6.567, 10.171], [3.261, 1.887, 9.187], [5.674, 6.696, 9.842], [7.516, 8.105, 11.762], [7.697, 0.242, 5.722], [9.756, 1.535, 11.252], [8.454, 5.959, 6.078], [0.593, 2.523, 14.901], [10.333, 3.449, 13.77], [2.115, 5.197, 14.389], [3.634, 6.554, 8.06], [2.22, 6.694, 5.895], [6.395, 4.163, 14.919], [1.938, 1.7, 6.811], [7.77, 4.581, 5.488], [6.352, 8.117, 5.982], [4.83, 7.526, 5.838], [7.562, 4.439, 9.706], [5.05, 9.991, 10.156], [6.444, 2.024, 10.525], [3.028, 2.708, 6.109], [8.917, 8.933, 8.974], [8.784, 5.389, 9.142], [8.655, 2.882, 7.005], [9.522, 1.975, 9.665], [4.092, 8.815, 9.567], [0.917, 4.631, 13.444], [2.193, 2.358, 10.24], [6.639, 3.587, 10.731], [7.491, 9.409, 8.365], [9.236, 10.458, 5.279], [0.541, 7.594, 7.796], [0.749, 9.267, 11.532], [6.641, 9.567, 5.25], [3.904, 3.24, 8.457], [10.012, 4.357, 8.827], [6.516, 9.918, 9.519], [6.643, 8.289, 7.565], [4.157, 7.213, 9.429], [5.008, 5.852, 11.102], [2.057, 8.978, 12.47], [7.672, 0.173, 7.356], [10.084, 8.273, 12.01], [0.144, 10.117, 7.564], [0.609, 8.67, 5.395], [5.844, 3.1, 6.694], [0.024, 8.908, 8.644], [0.727, 7.261, 6.196], [7.322, 1.73, 5.17], [8.877, 7.247, 11.643], [10.291, 2.723, 12.296], [3.51, 6.459, 10.778], [1.306, 0.767, 5.638], [0.179, 10.134, 5.933], [2.692, 8.354, 13.877], [0.671, 2.4, 7.611], [5.676, 6.229, 12.537], [3.73, 6.478, 6.462], [7.495, 7.1, 5.436], [3.199, 2.346, 16.224], [7.357, 3.101, 6.076], [4.644, 6.976, 17.941], [4.812, 3.852, 18.317], [7.474, 7.213, 23.402], [3.282, 3.608, 19.722], [2.082, 9.315, 15.048], [8.622, 1.964, 23.83], [4.645, 2.037, 20.116], [8.948, 3.715, 22.017], [9.919, 2.041, 20.113], [9.831, 9.027, 20.138], [3.372, 5.46, 23.827], [0.974, 3.711, 21.824], [0.935, 8.963, 23.782], [1.394, 2.735, 16.746], [7.913, 3.46, 16.267], [8.623, 8.962, 23.83], [9.16, 3.869, 19.514], [6.223, 3.716, 21.817], [3.713, 0.15, 19.618], [5.93, 5.646, 18.697], [0.382, 5.855, 17.181], [7.474, 3.713, 23.403], [3.378, 8.967, 23.826], [6.182, 8.965, 23.771], [4.814, 8.966, 22.297], [7.074, 7.027, 14.517], [10.066, 8.964, 22.308], [3.377, 1.964, 23.826], [8.444, 0.954, 11.982], [3.693, 3.713, 22.009], [3.729, 9.849, 17.63], [9.846, 3.943, 17.525], [1.865, 4.054, 18.409], [3.698, 7.214, 22.017], [6.853, 8.901, 16.642], [4.813, 1.965, 22.296], [7.477, 0.212, 23.403], [0.933, 1.965, 23.785], [10.065, 1.964, 22.309], [2.227, 3.712, 23.407], [0.522, 0.336, 19.656], [9.77, 6.096, 15.656], [8.946, 7.217, 22.012], [6.177, 5.464, 23.774], [2.227, 7.213, 23.407], [6.224, 7.212, 21.815], [0.976, 7.216, 21.823], [7.665, 5.276, 19.828], [3.697, 0.216, 22.01], [9.331, 7.084, 17.959], [8.495, 1.55, 16.008], [2.232, 0.213, 23.408], [6.893, 7.603, 19.108], [8.718, 7.213, 19.804], [7.674, 2.964, 18.42], [2.218, 1.624, 19.724], [3.439, 4.294, 14.054], [0.929, 5.468, 23.775], [4.537, 8.902, 20.15], [8.62, 5.466, 23.826], [4.811, 5.463, 22.299], [5.924, 2.151, 18.404], [6.181, 1.966, 23.77], [6.032, 2.278, 16.429], [0.873, 0.627, 17.522], [5.518, 8.74, 18.162], [5.753, 0.229, 18.711], [8.95, 0.213, 22.017], [0.976, 0.212, 21.827], [6.225, 0.213, 21.817], [6.512, 1.166, 12.34], [10.061, 5.467, 22.302], [8.891, 3.87, 14.432], [4.298, 5.365, 20.196], [7.32, 5.2, 13.483], [7.202, 5.476, 17.055], [4.302, 8.445, 13.875], [6.123, 8.331, 13.146], [4.964, 1.92, 13.45], [8.883, 5.97, 12.624], [8.198, 7.22, 16.21], [1.531, 7.492, 17.484], [1.889, 9.381, 16.997], [10.147, 5.586, 20.084], [1.691, 4.816, 15.941], [6.858, 10.136, 13.922], [4.699, 3.039, 15.052], [9.318, 8.865, 15.665], [2.279, 6.786, 14.148], [2.5, 2.13, 12.43], [7.194, 3.576, 12.28], [2.61, 7.199, 19.764], [7.978, 10.251, 15.553], [1.983, 9.52, 19.433]]}, "structure_after_r2SCAN": {"cell_angstrom": [10.5, 10.5, 29.0], "elements": "O O O O Si O Si O O O O O Si O O Si Si Si O Si Si O O O Si O Si O O Si O O O Si O O O O O Si Si O O Si O O O O O Si Si O O O O O O Si Si O Si O O O Si Si O O Si O O Si O O Hf Hf O O O O O O O O O Hf Hf O Hf O Hf Hf Hf Hf O O Hf O Hf O O O O O O O O Hf Hf O Hf Hf Hf O O O Hf O O O O O O Hf O Hf O O O O O O Hf Hf O O O Hf O O O O Hf Hf O O Sn O O Sn O O Sn O Sn O O O Sn O O Sr O Sr Sn O", "tags": "1011000011011110101110010000111011011111000100010111010000001110010100101121121211222112121112222122121112122222112222212112111112122121111222121111111111111111111111", "positions_angstrom": [[4.244, 0.912, 10.036], [8.443, 6.073, 7.711], [5.162, 4.33, 10.79], [5.431, 9.989, 11.722], [9.724, 2.888, 8.193], [2.887, 0.908, 7.897], [4.263, 3.494, 6.865], [10.034, 6.24, 5.701], [1.012, 9.028, 9.882], [0.431, 0.396, 11.547], [4.219, 4.968, 6.198], [9.257, 6.619, 10.111], [3.242, 1.903, 9.182], [5.671, 6.755, 9.786], [7.608, 8.177, 11.659], [7.697, 0.242, 5.722], [9.795, 1.593, 11.242], [8.454, 5.959, 6.078], [0.655, 2.638, 14.918], [10.421, 3.516, 13.744], [2.131, 5.348, 14.284], [3.634, 6.554, 8.06], [2.22, 6.694, 5.895], [6.426, 4.375, 14.758], [1.938, 1.7, 6.811], [7.77, 4.581, 5.488], [6.352, 8.117, 5.982], [4.83, 7.526, 5.838], [7.57, 4.541, 9.696], [5.035, 10.024, 10.114], [6.474, 2.082, 10.406], [3.028, 2.708, 6.109], [8.919, 8.952, 8.991], [8.829, 5.424, 9.128], [8.655, 2.882, 7.005], [9.529, 1.993, 9.662], [4.074, 8.864, 9.512], [0.933, 4.74, 13.38], [2.156, 2.339, 10.228], [6.64, 3.644, 10.655], [7.491, 9.409, 8.365], [9.236, 10.458, 5.279], [0.541, 7.594, 7.796], [0.809, 9.309, 11.455], [6.641, 9.567, 5.25], [3.904, 3.24, 8.457], [10.012, 4.357, 8.827], [6.503, 9.955, 9.492], [6.643, 8.289, 7.565], [4.149, 7.261, 9.4], [5.019, 5.902, 11.043], [2.211, 9.055, 12.24], [7.672, 0.173, 7.356], [10.187, 8.303, 11.988], [0.144, 10.117, 7.564], [0.609, 8.67, 5.395], [5.844, 3.1, 6.694], [0.024, 8.908, 8.644], [0.727, 7.261, 6.196], [7.322, 1.73, 5.17], [8.968, 7.314, 11.564], [10.396, 2.736, 12.292], [3.521, 6.52, 10.762], [1.306, 0.767, 5.638], [0.179, 10.134, 5.933], [2.772, 8.442, 13.671], [0.671, 2.4, 7.611], [5.739, 6.315, 12.435], [3.73, 6.478, 6.462], [7.495, 7.1, 5.436], [3.273, 2.6, 16.048], [7.357, 3.101, 6.076], [4.607, 7.245, 17.547], [4.758, 4.17, 18.022], [7.478, 7.557, 23.088], [3.274, 4.016, 19.429], [2.105, 9.539, 14.692], [8.626, 2.307, 23.516], [4.5, 2.324, 19.857], [8.952, 4.058, 21.703], [9.97, 2.315, 19.844], [9.69, 9.343, 19.807], [3.375, 5.803, 23.513], [0.978, 4.054, 21.51], [0.939, 9.306, 23.468], [1.55, 3.02, 16.781], [7.956, 3.667, 16.118], [8.627, 9.305, 23.516], [9.1, 4.124, 19.339], [6.226, 4.059, 21.503], [3.574, 0.482, 19.208], [5.9, 5.96, 18.362], [0.389, 6.043, 17.12], [7.478, 4.057, 23.089], [3.381, 9.31, 23.512], [6.185, 9.308, 23.457], [4.817, 9.309, 21.982], [7.151, 7.179, 14.357], [10.069, 9.308, 21.994], [3.38, 2.308, 23.512], [8.472, 1.056, 11.987], [3.697, 4.057, 21.695], [3.449, 9.921, 17.365], [9.865, 4.122, 17.416], [1.842, 4.78, 18.323], [3.702, 7.558, 21.703], [6.97, 9.128, 16.448], [4.817, 2.309, 21.982], [7.481, 0.556, 23.089], [0.936, 2.309, 23.47], [10.069, 2.308, 21.995], [2.231, 4.056, 23.093], [0.253, 0.457, 19.28], [9.803, 6.192, 15.526], [8.95, 7.56, 21.698], [6.181, 5.808, 23.46], [2.231, 7.557, 23.093], [6.228, 7.556, 21.501], [0.98, 7.56, 21.509], [7.588, 5.589, 19.58], [3.701, 0.56, 21.696], [9.305, 7.347, 17.762], [8.486, 1.716, 15.963], [2.235, 0.557, 23.094], [6.779, 7.89, 18.798], [8.562, 7.456, 19.556], [7.636, 3.169, 18.306], [2.221, 2.174, 18.572], [3.498, 4.542, 13.918], [0.933, 5.812, 23.461], [4.542, 9.273, 19.792], [8.623, 5.81, 23.512], [4.814, 5.807, 21.984], [5.846, 2.472, 18.18], [6.185, 2.31, 23.456], [6.064, 2.566, 16.241], [0.529, 0.507, 17.269], [5.428, 9.021, 17.81], [5.485, 0.559, 18.198], [8.954, 0.557, 21.703], [0.979, 0.556, 21.513], [6.228, 0.556, 21.503], [6.528, 1.261, 12.232], [10.065, 5.81, 21.988], [8.937, 3.933, 14.313], [4.353, 5.735, 19.898], [7.376, 5.306, 13.324], [7.252, 5.646, 16.853], [4.371, 8.484, 13.77], [6.196, 8.435, 13.024], [4.978, 2.027, 13.335], [8.968, 6.029, 12.534], [8.305, 7.424, 15.978], [1.462, 7.725, 17.293], [1.644, 9.524, 16.568], [10.066, 5.884, 19.814], [1.73, 4.986, 15.85], [6.909, 10.253, 13.801], [4.739, 3.27, 14.845], [9.476, 9.061, 15.441], [2.254, 6.94, 14.025], [2.505, 1.897, 12.393], [7.204, 3.622, 12.195], [2.661, 7.57, 19.433], [8.114, 10.436, 15.37], [1.905, 9.934, 19.477]]}, "run_times": ["melt and quench of 2 cells with the learned potential PET-MAD, 64 runs (166 atoms): 2,169 to 5,450 s each on 4 vCPUs (AMD EPYC, Intel Xeon).", "r²SCAN relaxation, 127 runs (166 atoms): 110 to 1,096 s each on 16 vCPUs (AMD EPYC, Intel Xeon).", "HSE06 single point, 4 runs (166 atoms): 696 to 1,161 s each on 16 vCPUs (Intel Xeon)."]}